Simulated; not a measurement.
{"formula": "BaSnP", "space_group": "P4/nmm", "property": "Bader charges", "method": {"name": "r²SCAN+rVV10, with Bader's analysis of the density", "program": "our DFT code", "known_error": "In our tests on over 100 crystals, our DFT code's and VASP's mean charges of an element differed by 0.01 e in the median, and by about 0.3 e at most, in perchlorates, where our DFT code's match a calculation with all the electrons."}, "notes": ["A Bader charge is not an oxidation state: in a salt it's usually smaller, and in an alloy it also counts how the atoms share the space.", "Our own script averages the atoms' charges, and gives any maximum of the density on a bond between two like atoms of a non-metal or metalloid to those atoms.", "Electrons between the atoms, as in an electride, count as an atom's unless the density has a maximum there.", "The values leave out spin–orbit coupling."], "structure": {"origin_choice": 2, "cell": {"a": 4.591, "c": 9.147}, "sites": [["Ba", "2c", 0.25, 0.25, 0.1751], ["Sn", "2c", 0.25, 0.25, 0.5563], ["P", "2c", 0.25, 0.25, 0.8236]], "relaxed_in": "r²SCAN+rVV10", "starting_structure": "a calculated one, made by putting other elements into a structure from the Materials Project or the Crystallography Open Database and relaxing it with the learned potential PET-OMat"}, "values": {"mean_charges_e": {"Ba": 1.35, "Sn": 0.07, "P": -1.42}, "mean_basin_volumes_Å3": {"Ba": 27.7, "Sn": 33.0, "P": 35.7}}, "ground_state": {"method": "r²SCAN+rVV10", "program": "our DFT code", "energy_above_hull_meV_per_atom": 26, "magnetic_order": "none"}, "run_times": {"this_property": ["Our DFT code, r²SCAN+rVV10 single point with Bader charges (6 atoms, 486 k-points): 16 s on 4 vCPUs (AMD EPYC)."]}}